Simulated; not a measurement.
{"formula": "La3FeAl3Si2", "space_group": "P-62m", "property": "Bader charges", "method": {"name": "r²SCAN, with Bader's analysis of the density", "program": "our DFT code", "known_error": "In our tests on over 100 crystals, our DFT code's and VASP's mean charges of an element differed by 0.01 e in the median, and by about 0.3 e at most, in perchlorates, where our DFT code's match a calculation with all the electrons."}, "notes": ["A Bader charge is not an oxidation state: in a salt it's usually smaller, and in an alloy it also counts how the atoms share the space.", "Our own script averages the atoms' charges, and gives any maximum of the density on a bond between two like atoms of a non-metal or metalloid to those atoms.", "Electrons between the atoms, as in an electride, count as an atom's unless the density has a maximum there.", "The remaining notes are on the crystal's structure and ground state.", "r²SCAN puts the magnetic metals Cr, Fe and Co too low in energy beside many of their compounds, so one that has been made can seem unstable, most of all where that element is among its competing phases.", "r²SCAN can give a metal moments that are too large, or that the real one lacks, and can choose the wrong order."], "caution": "The crystal's structure or ground state is in some doubt; see the notes after the results.", "values": {"mean_charges_e": {"La": 1.31, "Fe": -1.19, "Al": 0.28, "Si": -1.79}, "mean_basin_volumes_Å3": {"La": 22.4, "Fe": 21.5, "Al": 17.4, "Si": 28.7}}, "structure": {"cell": {"a": 7.217, "c": 4.399}, "sites": [["La", "3f", 0.4075, 0, 0], ["Fe", "1a", 0, 0, 0], ["Al", "3g", 0.7767, 0, 0.5], ["Si", "2d", "1/3", "2/3", 0.5]], "relaxed_in": "r²SCAN", "starting_structure": "a calculated one from the Alexandria database"}, "ground_state": {"method": "r²SCAN", "program": "our DFT code", "energy_above_hull_meV_per_atom": 88, "magnetic_order": "antiferromagnetic"}, "notes_on_the_results": {"notes": ["The remaining notes are on the crystal's structure and ground state.", "In its magnetic order, a distortion strains the crystal by up to 0.3% and shifts atoms by up to 0.01 Å, which is averaged out in the structure that is given."]}, "run_times": {"this_property": ["Our DFT code, r²SCAN single point with Bader charges (18 atoms, 240 k-points, spin-polarised): 70 s on 16 vCPUs (AMD EPYC)."]}}